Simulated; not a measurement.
{"formula": "CrU2S6", "space_group": "P2_1/c", "property": "Bader charges", "method": {"name": "r²SCAN, with Bader's analysis of the density", "program": "our DFT code", "known_error": "In our tests on over 100 crystals, our DFT code's and VASP's mean charges of an element differed by 0.01 e in the median, and by about 0.3 e at most, in perchlorates, where our DFT code's match a calculation with all the electrons."}, "notes": ["Sites are numbered by element in the order of the structure's list, and are given only where an element's atoms differ by 0.05 e or more.", "A Bader charge is not an oxidation state: in a salt it's usually smaller, and in an alloy it also counts how the atoms share the space.", "Our own script averages the atoms' charges, and gives any maximum of the density on a bond between two like atoms of a non-metal or metalloid to those atoms.", "Electrons between the atoms, as in an electride, count as an atom's unless the density has a maximum there.", "The values leave out spin–orbit coupling.", "The remaining notes are on the crystal's structure and ground state.", "A partly filled 5f shell has several states in r²SCAN, and a calculation can end in one that is up to 0.1 eV per atom above the lowest, with another gap and another ranking of the magnetic orders.", "The ground state's moments on uranium are the spins alone, without the orbital moments that spin–orbit coupling brings. The real moments on uranium, and their order, may be quite different, or they may vanish.", "r²SCAN puts the filled 5f levels of uranium too high and the empty ones too low, which can close a gap, and then makes its magnetic order unreliable.", "Without a U, r²SCAN can turn an insulating sulfide or selenide with moments into a metal, as r²SCAN did GaV₄S₈ in our tests, though most such metals had no gap in HSE06 either.", "r²SCAN can give a metal moments that are too large, or that the real one lacks, and can choose the wrong order."], "values": {"mean_charges_e": {"Cr": 1.36, "U": 2.16, "S": -0.95}, "charges_of_unlike_sites_e": {"S1": -0.91, "S2": -0.97, "S3": -0.96}, "mean_basin_volumes_Å3": {"Cr": 9.2, "U": 18.2, "S": 22.9}}, "structure": {"cell": {"a": 6.044, "b": 6.954, "c": 10.527, "beta": 124.05}, "sites": [["Cr", "2a", 0, 0, 0], ["U", "4e", 0.3034, 0.1195, 0.7525], ["S", "4e", 0.1136, 0.0388, 0.2525], ["S", "4e", 0.2167, 0.6913, 0.0622], ["S", "4e", 0.386, 0.1718, 0.0572]], "relaxed_in": "r²SCAN", "starting_structure": "a calculated one from the Alexandria database"}, "ground_state": {"method": "r²SCAN", "program": "our DFT code", "energy_above_hull_meV_per_atom": 37, "magnetic_order": "ferromagnetic"}, "run_times": {"this_property": ["Our DFT code, r²SCAN single point with Bader charges (18 atoms, 240 k-points, spin-polarised): 5.6 min on 16 vCPUs (Intel Xeon)."]}}